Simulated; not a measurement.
{"formula": "InSiSe3", "space_group": "P-31m", "property": "point defect", "of": {"defect": "interstitial H"}, "method": {"name": "DD-RSH-CAM supercell at one k-point, with the atoms held where r²SCAN+rVV10 left them after a search in PBEsol, and corrected for its size", "program": "VASP 6.6.1, with our DFT code for the band gap and the permittivities, and pydefect 0.10.1 for the correction", "known_error": "Hydrogen's levels were 0.13 eV from measured ones on average in eight semiconductors."}, "notes": ["Charges from +1 to −1 were calculated, in a supercell of 60 atoms whose images lie 11.3 Å apart. There, at one mean-value k-point, away from Γ, VASP relaxed twelve defect structures with PBEsol, and then, with r²SCAN+rVV10, the best at each charge that the defect held. A relaxation stops, often at its first step in the second functional, once it is predicted to gain under 4 meV more in the first or 8 meV in the second, and that gain is counted. One that runs out of steps may have up to 50 meV left. The size correction (after Kumagai and Oba) uses a static permittivity of 6.4 to 16.7 by axis.", "Only its likeliest places were calculated, so a lower one may have been missed. Only the nearest neighbours are listed, so longer bonds may be left out.", "The remaining notes are on the crystal's structure and ground state.", "The gap in r²SCAN+rVV10 is typically 20 to 30% too narrow, by our tests."], "structure": {"cell": {"a": 6.519, "c": 6.788}, "sites": [["In", "2c", "1/3", "2/3", 0], ["Si", "2e", 0, 0, 0.1677], ["Se", "6k", 0.3362, 0, 0.2608]], "relaxed_in": "r²SCAN+rVV10", "starting_structure": "a calculated one, made by putting other elements into a structure from the Materials Project or the Crystallography Open Database and relaxing it with the learned potential PET-OMat"}, "values": {"host_band_gap_eV": 1.91, "stable_charges": [1, -1], "transition_levels": [{"charges": "+1/-1", "above_valence_band_eV": 1.64, "below_conduction_band_eV": 0.27}]}, "ground_state": {"method": "r²SCAN+rVV10", "program": "our DFT code", "energy_above_hull_meV_per_atom": 0, "magnetic_order": "none"}, "notes_on_the_results": {"notes": ["VASP then ran DD-RSH-CAM on three of the defect's structures and on the perfect cell, with the atoms held. Those are the states that were stable in r²SCAN or might become so, and the hybrid hasn't tested any other charge. The valence-band top is the perfect cell's highest level, moved by r²SCAN's step from its k-point to the true top, and the gap of 1.9 eV is DD-RSH-CAM's by our DFT code. DD-RSH-CAM's share of exact exchange falls from 100% at short range to 13% at long range, which is the inverse of the crystal's electronic permittivity, and is half way between at 0.4 Å.", "As the Fermi level rises through the gap, the defect's charge goes from +1 to −1. (+1/−1) lies 1.64 eV above the valence-band top and 0.27 eV below the conduction-band bottom. It takes more than one electron at once (negative U), and there the charge 0 lies 0.25 eV higher by a hydrogen-like estimate.", "Counting from the valence-band top, the study from r²SCAN+rVV10's energies, in HSE06's gap of 1.6 eV, has (+1/−1) at 1.36 eV. That puts (+1/−1) 0.27 eV below HSE06's conduction-band bottom.", "At a charge of +1, it has 1 Se at 1.55 Å. At a charge of −1, it has 2 Si at 1.74 to 1.78 Å."]}, "run_times": {"this_property": ["Our DFT code, r²SCAN DFPT permittivity and Born charges with their ground state (10 atoms, 4×4×4 k-mesh, 6×6×6 k-mesh for the density and further k-points of its own for the field's response): 51 s on 16 vCPUs (AMD EPYC).", "Our DFT code, RPA@r²SCAN dielectric matrix at one q-point with its ground state (10 atoms, 3 k-points, 1,042 empty bands, 150 eV screening cutoff): 19 s on 16 vCPUs (AMD EPYC).", "Our DFT code, DD-RSH-CAM single point (10 atoms, 4×4×4 k-mesh): 39 s on 16 vCPUs (AMD EPYC).", "Our DFT code, DD-RSH-CAM's screened stand-in single point with band energies (10 atoms, 4×4×4 k-mesh, bands at 3 k-points): 86 s on 16 vCPUs (AMD EPYC).", "Our DFT code, r²SCAN single point, 2 runs (10 atoms): 7 s (4×4×4 k-mesh) and 15 s (192 k-points) on 4 vCPUs (Intel Xeon).", "Our DFT code, r²SCAN single point with band energies, 4 runs (10 atoms): from 7 s (4×4×4 k-mesh, bands at 15 k-points) to 13 s (4×4×4 k-mesh, bands at 55 k-points) on 4 vCPUs, summing to 40 s.", "Our DFT code, HSE06 single point with band energies (10 atoms, 4×4×4 k-mesh, bands at 3 k-points): 64 s on 16 vCPUs (AMD EPYC).", "Our DFT code, r²SCAN DFPT Γ-point phonons, permittivity and Born charges with their ground state (10 atoms, 4×4×4 k-mesh, 6×6×6 k-mesh for the density and further k-points of its own for the field's response): 80 s on 16 vCPUs (AMD EPYC).", "pydefect, finite-size charge corrections, 16 runs: 2 to 4 s each on 4 vCPUs (AMD EPYC), summing to 41 s.", "Its runs, timed or not, include those on the perfect crystal, and the semilocal search for the defect's structures."]}}